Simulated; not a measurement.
{"formula": "Fe2IrPd2Pt2", "space_group": "C2/m", "property": "magnetic moments under pressure", "method": {"name": "r²SCAN, from cells of slightly less and more volume with the shape and atoms relaxed, at 0 K", "program": "dft", "known_error": "In our tests of r²SCAN on three strongly magnetic metals, the net moment's fall with pressure was within 12% of the measured one in two of them, but three times too small in YFe₂, and in 29 crystals whose d ln m/d ln V was 1 or more, another meta-GGA found no magnetic order in half, and typically differed by a factor of two in the rest."}, "notes": ["The values leave out spin–orbit coupling.", "The remaining notes are on the crystal's structure and ground state.", "r²SCAN puts the magnetic metals Cr, Fe and Co too low in energy beside many of their compounds, so one that has been made can seem unstable, most of all where that element is among its competing phases.", "The magnetic orders were compared without spin–orbit coupling, which is strong on Ir, and can change which is lowest.", "r²SCAN can give a metal moments that are too large, or that the real one lacks, and can choose the wrong order."], "caution": "The crystal's structure or ground state is in some doubt; see the notes after the results.", "values": {"log_moment_slope_with_log_volume": 0.62, "hydrostatic_bulk_modulus_GPa": 217}, "structure": {"cell": {"a": 8.523, "b": 3.85, "c": 6.212, "beta": 99.39}, "sites": [["Fe", "4i", 0.2925, 0, 0.8491], ["Ir", "2a", 0, 0, 0], ["Pd", "4i", 0.4203, 0, 0.2678], ["Pt", "4i", 0.1413, 0, 0.4226]], "relaxed_in": "r²SCAN", "starting_structure": "a calculated one from the Alexandria database"}, "ground_state": {"method": "r²SCAN", "program": "dft", "energy_above_hull_meV_per_atom": 93, "magnetic_order": "ferromagnetic", "kind_of_order_is_decided_in_this_method": false}, "notes_on_the_results": {"notes": ["With 2% less and more volume (steps of 0.02 in ln V), and the shape and atoms relaxed, in the same magnetic order, the pressure changes by +4.58 and −4.10 GPa, which is a bulk modulus of 217 GPa. Each 1% of volume changes a by 0.30%, b by 0.34% and c by 0.37%, and the angles too.", "The integral of the spin density's size, which is 1.34 μB per atom, changes by −1.20% when squeezed and by +1.28% when stretched, so d ln m/d ln V is 0.62. The net moment changes by −0.096 and +0.103 μB per formula unit.", "The remaining notes are on the crystal's structure and ground state.", "The magnetic order is undecided, since the lowest states are too close to rank with confidence."]}, "run_times": {"this_property": ["r²SCAN relaxation in a fixed cell, 7 runs (7 atoms, 972 k-points, spin-polarised): from 29 s (4 steps) to 58 s (3 steps) on 16 vCPUs, summing to 5.3 min."]}}